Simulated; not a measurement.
{"formula": "Sr2ZnAl3", "space_group": "Cm", "property": "Bader charges", "method": {"name": "r²SCAN, with Bader's analysis of the density", "program": "our DFT code", "known_error": "In our tests on over 100 crystals, our DFT code's and VASP's mean charges of an element differed by 0.01 e in the median, and by about 0.3 e at most, in perchlorates, where our DFT code's match a calculation with all the electrons."}, "notes": ["Sites are numbered by element in the order of the structure's list, and are given only where an element's atoms differ by 0.05 e or more.", "A Bader charge is not an oxidation state: in a salt it's usually smaller, and in an alloy it also counts how the atoms share the space.", "Our own script averages the atoms' charges, and gives any maximum of the density on a bond between two like atoms of a non-metal or metalloid to those atoms.", "Electrons between the atoms, as in an electride, count as an atom's unless the density has a maximum there."], "values": {"mean_charges_e": {"Sr": 1.28, "Zn": -0.97, "Al": -0.53}, "charges_of_unlike_sites_e": {"Al1": -0.63, "Al2": -0.6, "Al3": -0.36}, "mean_basin_volumes_Å3": {"Sr": 20.3, "Zn": 26.8, "Al": 26.8}}, "structure": {"cell": {"a": 11.138, "b": 4.716, "c": 7.862, "beta": 134.24}, "sites": [["Sr", "2a", 0, 0, 0], ["Sr", "2a", 0.1045, 0, 0.6078], ["Zn", "2a", 0.3862, 0, 0.57], ["Al", "2a", 0.3915, 0, 0.2116], ["Al", "2a", 0.7121, 0, 0.0287], ["Al", "2a", 0.7172, 0, 0.3987]], "relaxed_in": "r²SCAN", "starting_structure": "a calculated one from the Alexandria database"}, "ground_state": {"method": "r²SCAN", "program": "our DFT code", "energy_above_hull_meV_per_atom": 13, "magnetic_order": "none"}, "run_times": {"this_property": ["Our DFT code, r²SCAN single point with Bader charges (6 atoms, 672 k-points): 28 s on 4 vCPUs (AMD EPYC)."]}}